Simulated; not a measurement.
{"formula": "RbScHBP2O9", "space_group": "P-1", "property": "lattice thermal conductivity", "of": {"temperature_K": 600}, "method": {"name": "the phonons' Boltzmann equation with three-phonon, four-phonon and isotope scattering, and wave-like tunnelling between branches, on forces from r²SCAN", "program": "The DFT code, phono3py 4.13 and FourPhonon 1.3, with our own scripts for the force constants", "known_error": "In our tests near 300 K, some in PBEsol, crystals that were too anharmonic for this method or had imaginary modes came out at 0.3 to 4 times the measured value."}, "notes": ["Wavevectors q are in the reciprocal axes of the conventional cell.", "The remaining notes are on the crystal's structure and ground state.", "The gap in r²SCAN is typically 20 to 30% too narrow, by our tests."], "caution": "Some of these results are doubtful; see the notes after them.", "structure": {"cell": {"a": 5.34, "b": 8.437, "c": 8.39, "alpha": 87.62, "beta": 80.13, "gamma": 86.71}, "sites": [["Rb", "2i", 0.2231, 0.324, 0.1215], ["Sc", "2i", 0.2178, 0.8072, 0.2005], ["H", "2i", 0.0928, 0.8713, 0.5213], ["B", "2i", 0.3862, 0.7248, 0.5633], ["P", "2i", 0.2883, 0.9403, 0.8049], ["P", "2i", 0.3103, 0.4187, 0.6969], ["O", "2i", 0.042, 0.9987, 0.7445], ["O", "2i", 0.0664, 0.3556, 0.7912], ["O", "2i", 0.2151, 0.799, 0.4589], ["O", "2i", 0.2241, 0.8289, 0.954], ["O", "2i", 0.2486, 0.5982, 0.6649], ["O", "2i", 0.3777, 0.338, 0.531], ["O", "2i", 0.4488, 0.0733, 0.8381], ["O", "2i", 0.458, 0.8415, 0.6686], ["O", "2i", 0.468, 0.6029, 0.2101]], "relaxed_in": "r²SCAN", "starting_structure": "a measured one from the Crystallography Open Database"}, "values": {"conductivity_W_per_m_K": null}, "ground_state": {"method": "r²SCAN", "program": "dft", "energy_above_hull_meV_per_atom": 0, "magnetic_order": "none"}, "notes_on_the_results": {"notes": ["The conductivity isn't settled, since the calculation gives its phonons a mean width of 48.9% of their frequencies, counting none as over 100%, which is too wide for the method, whose limit is 8%. That width may be the method's error, since the crystal has stiff bonds, with phonons up to 3711 cm⁻¹, and where such bonds swing, as in a molecular ion, this method can overstate four-phonon scattering. Without four-phonon scattering, whose calculated rates are unsure once they are so high, the mean width would be 4.2%. The fitted force constants give no imaginary phonon.", "The solution itself came to 1.06 W/(m K), as a mean over directions. That and the figures below may be far off, and count as no values. In our tests, crystals that were too anharmonic mostly came out at 0.4 to 0.9 times their measured conductivities, but CuI at 4 times. The force constants were fitted to the forces in 142 randomly displaced supercells, with Born charges found by perturbation theory with r²SCAN.", "By direction, the solution came to 1.04 W/(m K) along a, 1.11 along b and 1.01 along c, and its principal values are 0.95, 0.98 and 1.26. The lowest lies 35° from a.", "The heat capacity is 2.77 MJ/(m³ K). In displacements as large as classical thermal motion's, the cubic forces are 20% of the harmonic ones. The strongest bonds set that figure, which says little of a loosely held atom. Over all the modes, most of which carry little heat, the phonons' widths are on average 48.9% of their frequencies, and would be 4.2% without four-phonon scattering. Four-phonon collisions make 74% of the scattering of those that carry the heat.", "Half of the heat is carried by phonons below 65 cm⁻¹, and nine tenths below 981, in a spectrum that reaches 3711 and whose widest gap runs from 1277 to 3706. Half is carried by free paths of over 1.4 nm, in modes that hold 0.52% of the heat capacity. Half is carried by phonons that are faster than 3.0 km/s, and half by those that live longer than 0.50 ps. These medians follow whichever modes still carry the heat, so more scattering can raise them.", "By frequency, in steps of 200 cm⁻¹ from zero, the shares of the heat are 77, 9, 2, 0, 2 and 9%, with 1% above 1200. By branch, counted from the lowest at each wavevector, the first 6 carry 10, 32, 15, 2, 2 and 1%, and the other 84 together 39%.", "These are the 8 modes with the largest shares of the heat on this mesh of 175 wavevectors, each with its number of equivalent wavevectors, its frequency, speed and lifetime, and their joint share: branch 2 at q = (0, 1/5, 0), ×2, 32 cm⁻¹, 3.8 km/s, 4.1 ps, 7.5%; branch 2 at q = (0, 0, 1/5), ×2, 27 cm⁻¹, 3.3 km/s, 5.2 ps, 7.2%; branch 3 at q = (1/7, 0, 0), ×2, 53 cm⁻¹, 5.0 km/s, 1.5 ps, 5.6%; branch 3 at q = (1/7, 0, 1/5), ×2, 66 cm⁻¹, 4.3 km/s, 1.1 ps, 2.5%; branch 2 at q = (0, 1/5, −1/5), ×2, 42 cm⁻¹, 3.2 km/s, 2.2 ps, 2.5%; branch 2 at q = (0, 1/5, 1/5), ×2, 39 cm⁻¹, 3.5 km/s, 1.7 ps, 2.3%; branch 2 at q = (1/7, 0, 0), ×2, 37 cm⁻¹, 4.0 km/s, 0.83 ps, 1.9%; branch 2 at q = (1/7, 0, −1/5), ×2, 49 cm⁻¹, 3.4 km/s, 1.5 ps, 1.8%. The modes nearest Γ also stand for the longer waves that the mesh misses, so their shares, and those of the lowest frequencies, depend on the mesh. The four-phonon rates are sampled at random, so the lifetime and share of a mode that is scattered mostly that way can be far off.", "It would be 95% higher without four-phonon scattering, the same with one isotope of each element, and the same by relaxation times, which treat every collision as resisting the flow. Tunnelling between modes gives 83% of it, or 0.89 W/(m K), which is left out of the shares of the heat above. Our own correction for the longest sound waves, which phono3py's mesh samples poorly, gives 3% of the conductivity. In grains of 100 nm, whose walls scatter every phonon, it is 1.06 W/(m K), or 100% as much. That includes 0.89 W/(m K) of tunnelling, which was calculated again with the walls' scattering added to the modes' widths. Of the heat in those grains, tunnelling aside, half is carried below 66 cm⁻¹ and nine tenths below 992, and the lowest three branches carry 55%. With tunnelling, the conductivity within such a grain is 1.03 W/(m K) along a, 1.10 along b and 1.00 along c. Tunnelling isn't calculated again for the mean values without four-phonon scattering and with one isotope of each element, but is held at 0.89 W/(m K).", "By the fitted force constants, the lowest optical mode at Γ is 62 cm⁻¹, with 49% of its kinetic energy on Rb and 32% on O; and the lowest mode of the waves that double the cell, at q = (0, 0, 1/2), is 49 cm⁻¹, moving the atoms mostly along b, with 39% of its kinetic energy on O, 32% on Rb and 17% on P. A mode can be low because its atoms are heavy, so these shares needn't show which atom is held most loosely.", "At 600 K its phonons are strongly damped. Heat then also shifts their frequencies, which is left out, and can change the value by a third or more. The widths and the four-phonon share may be too high, and the conductivity too low, since the crystal has stiff bonds, with phonons up to 3711 cm⁻¹, and where such bonds swing, as in a molecular ion, this method can overstate four-phonon scattering. Hydrogen's zero-point motion is large, and its effect on the force constants is left out. In our test, r²SCAN gave LiH 1.5 times its measured conductivity, and NaH 3 times a pressed pellet's.", "A separate calculation of its harmonic spectrum, by frozen waves, found no imaginary mode at its own wavevectors."]}, "run_times": {"this_property": ["Drawing of randomly displaced supercells: 6 s on 4 vCPUs (AMD EPYC).", "r²SCAN single point, 146 runs: from 5 s (90 atoms, 3 k-points) to 64 s (150 atoms, 6 k-points) on 16 vCPUs, summing to 44 min.", "r²SCAN DFPT permittivity and Born charges with their ground state (30 atoms, 32 k-points, further k-points of its own for the field's response): 20 s on 16 vCPUs (AMD EPYC).", "phono3py and FourPhonon, phonon Boltzmann transport with three-phonon scattering and randomly sampled four-phonon processes, after a fit of force constants to given forces (30 atoms, 175 three-phonon q-points): 23 min on 32 vCPUs (AMD EPYC).", "Together these used 24 vCPU-hours."]}}